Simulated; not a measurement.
{"formula": "PdVO4", "space_group": "I4_1md", "property": "relaxed structure and formation energy", "method": {"name": "r²SCAN", "program": "dft", "known_error": "On oxides and halides in our tests, it missed measured formation enthalpies by 0.07 eV per atom and volumes by 1% on average. Its competing phases and elements may have used one too. Put on one zero, their energies agreed within 0.13 meV per atom in nine of ten, but about one magnetic run in fifty ended in another state."}, "notes": ["A learned potential took the relaxation's first steps, and DFT finished it. No distortion of lower symmetry was looked for, except any that an order of spins or orbitals brings, so the crystal may be unstable against one.", "The hull is built from a list of measured and predicted phases of these elements, in the same method. Most of those were relaxed by a learned potential and then loosely by DFT, which in a few left the potential's cell as it was.", "In our tests the cohesive energies of 22 transition metals missed by 0.4 eV per atom on average, and a compound carries its elements' errors in proportion.", "A label such as O1 counts that element's sites, in the structure's order.", "The formation energy is relative to fcc Pd (ferromagnetic in r²SCAN, unlike the real metal; the moments lower that metal by about 10 meV per Pd atom), bcc V and O₂ molecules.", "Our list of phases has no other structure of this formula, so none was compared.", "Without a U, r²SCAN can turn an insulating oxide or halide with moments into a metal.", "r²SCAN can give a metal moments that are too large, or that the real one lacks, and can choose the wrong order."], "caution": "Some of these results are doubtful; see the notes after them.", "structure": {"cell": {"a": 6.403, "c": 5.997}, "sites": [["Pd", "4a", 0, 0, 0], ["V", "4a", 0, 0, 0.4981], ["O", "8b", 0, 0.303, 0.5091], ["O", "8b", 0, 0.3111, 0.9871]], "relaxed_in": "r²SCAN", "before_relaxation": {"source": "a calculated one from the Alexandria database", "space_group": "I4_1md", "cell": {"a": 6.466, "c": 6.152}, "sites": [["Pd", "4a", 0, 0, 0], ["V", "4a", 0, 0, 0.4953], ["O", "8b", 0, 0.302, 0.5047], ["O", "8b", 0, 0.3097, 0.9893]]}}, "values": {"formation_energy_eV_per_atom": -1.569, "energy_above_hull_meV_per_atom": 89, "cohesive_energy_eV_per_atom": 4.93, "band_gap_eV": 0.0, "states_at_fermi_level_per_eV_per_atom": 0.03, "unenhanced_sommerfeld_coefficient_mJ_per_K2_per_mol_of_atoms": 0.07, "density_g_per_cm3": 5.98, "volume_Å3_per_atom": 10.25, "magnetic_order": "antiferromagnetic", "kind_of_order_is_decided_in_this_method": true, "net_moment_μB_per_formula_unit": 0.0, "dimensions_of_bonding": 3, "is_polar": true, "nearest_neighbours_Å": {"V–O": 1.88, "Pd–O": 1.99}, "neighbours": {"Pd": "6 O (4 at 1.99 and 2 at 2.00 Å) [PdO₆ octahedron, angles 75 to 103°]", "V": "6 O (2 at 1.88, 2 at 1.91 and 2 at 1.94 Å) [VO₆ octahedron, angles 80 to 98°]", "O1": "2 V at 1.91 and 1.94 Å and 1 Pd at 2.00 Å", "O2": "1 V at 1.88 Å and 2 Pd at 1.99 Å"}, "shortest_distances_of_other_pairs_Å": {"Pd–V": 2.99, "Pd–Pd": 3.54, "V–V": 3.54}, "lowest_mixture_of_other_formulas": [{"formula": "V2O5", "space_group": "P4/n", "share_of_atoms": 0.583, "formation_energy_eV_per_atom": -2.478, "structure_is_from": "our own calculations"}, {"formula": "Pd2O3", "space_group": "Cmmm", "share_of_atoms": 0.417, "formation_energy_eV_per_atom": -0.51, "structure_is_from": "OQMD"}], "energy_above_that_mixture_meV_per_atom": 89}, "notes_on_the_results": {"notes": ["The states at the Fermi level are averaged over about 0.1 eV. Its bands overlap so little that this average may be what gives it most of them, so they and the Sommerfeld coefficient are only rough.", "Through its 6 O, Pd shares edges with 2 V, and corners with 4 Pd (Pd–O–Pd 125°) and 4 V. Through its 6 O, V shares edges with 2 Pd, and corners with 4 Pd and 4 V (V–O–V 133°).", "The V₂O₅ in the mixture lies 12 meV per atom below a measured form, which is in space group Pmmn (COD 2020756).", "Any gap is under 0.05 eV, as the valence and conduction bands touch or nearly do. They are at most 0.02 eV apart."]}, "run_times": {"relaxation_and_ground_state": ["The learned potential PET-OMat, first guess at the structure, which DFT may not use (12 atoms): 9 s on 4 vCPUs (AMD EPYC).", "r²SCAN single point, 8 runs (12 atoms): from 12 s (6×6×6 k-mesh, light settings) to 27 s (6×6×6 k-mesh, spin-polarised, light settings) on 4 vCPUs (AMD EPYC), summing to 2.5 min.", "r²SCAN single point, 9 runs (spin-polarised): from 14 s (24 atoms, 108 k-points, light settings) to 43 s (24 atoms, 360 k-points) on 16 vCPUs (AMD EPYC), summing to 3.2 min.", "r²SCAN relaxation, 3 runs: from 10 s (12 atoms, 7×7×7 k-mesh, 7 steps) to 67 s (24 atoms, 192 k-points, spin-polarised, 6 steps) on 16 vCPUs (AMD EPYC), summing to 96 s.", "r²SCAN single point with band energies, 3 runs (24 atoms, 360 k-points, spin-polarised): from 41 s (bands at 17 k-points) to 2.1 min (bands at 242 k-points) on 16 vCPUs (AMD EPYC), summing to 3.7 min.", "Together these used 2.4 vCPU-hours."]}}